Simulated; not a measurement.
{"formula": "Pd2Al", "space_group": "Pnma", "property": "relaxed structure and ground state", "method": {"name": "PBE", "program": "dft", "in_general": "The crystal is relaxed with density functional theory in a plane-wave PAW code, using PBE, a GGA functional, with spin. DFT starts from a learned potential's guess (PET-MAD or PET-OMat) where that lies near the starting structure, and from the starting structure too where the guess goes far. A few collinear magnetic orders are tried wherever a moment survives, and the relaxation keeps the starting symmetry unless such an order lowers it. All this is at 0 K, for perfectly ordered crystals, without zero-point energy, spin–orbit coupling, a Hubbard U or long-range dispersion forces."}, "structure": {"cell": {"a": 5.48, "b": 4.096, "c": 7.868}, "sites": [["Pd", "4c", 0.0421, 0.25, 0.2111], ["Pd", "4c", 0.1654, 0.25, 0.5666], ["Al", "4c", 0.197, 0.25, 0.8943]], "relaxed_in": "PBE", "starting_structure": "a calculated one from the Materials Project", "before_relaxation": {"space_group": "Pnma", "cell": {"a": 5.42, "b": 4.072, "c": 7.813}, "sites": [["Pd", "4c", 0.0426, 0.25, 0.2118], ["Pd", "4c", 0.1658, 0.25, 0.5661], ["Al", "4c", 0.1946, 0.25, 0.8949]]}}, "values": {"volume_Å3_per_atom": 14.72, "density_g_per_cm3": 9.02, "formation_energy_eV_per_atom": -0.82, "band_gap_eV": 0.0, "magnetic_order": "none"}, "notes_on_the_results": {"notes": ["Relaxed Pd₂Al: space group Pnma, 12 atoms in the primitive cell, 14.72 Å³ per atom, 9.02 g/cm³", "Neighbours: Pd1 has 5 Al (2 at 2.57, 1 at 2.63 and 2 at 2.88 Å) and 8 Pd at 2.81 to 3.01 Å. Pd2 has 5 Al (2 at 2.57, 2 at 2.58 and 1 at 2.93 Å) and 8 Pd at 2.84 to 3.01 Å. Al has 10 Pd at 2.57 to 2.93 Å. The shortest Al–Al distance is 3.41 Å.", "Formation energy: −0.820 eV per atom, from fcc Pd (space group Fm-3m) and fcc Al (space group Fm-3m).", "Magnetism: no moments. No lower state came from starting with parallel spins.", "Band gap (PBE): none, so it is a metal. The density of states at the Fermi level, averaged over about 0.1 eV, is 0.41 per eV per atom."]}, "run_times": {"this_calculation": ["PBE single point, 5 runs (12 atoms): from 11 s (180 k-points, light settings) to 25 s (504 k-points) on 4 vCPUs (AMD EPYC), summing to 83 s.", "PBE relaxation (12 atoms, 240 k-points, 7 steps): 7 s on 16 vCPUs (AMD EPYC).", "PBE single point with band energies (12 atoms, 240 k-points, bands at 240 k-points): 6 s on 16 vCPUs (AMD EPYC).", "Together these used 9.0 vCPU-minutes."]}}